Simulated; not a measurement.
{"formula": "SrSn3S4", "space_group": "Pm", "property": "Raman spectrum", "method": {"name": "harmonic modes at Γ, from force constants by displacements in r²SCAN+rVV10, and Born charges and Raman tensors by perturbation theory in r²SCAN, with Placzek's formula for a powder's areas at 532 nm and 300 K, off resonance", "program": "The DFT code, with our own scripts for the modes, their symmetries and their areas", "known_error": "In our tests on 40 insulators, half of 110 measured Raman lines were met within 1.4%, and nine in ten within 7%; the line of largest area was the one that is measured strongest in 8 of 10 crystals (whose spectra we took from memory), and no efficiency was set against a measured one."}, "notes": ["Strongest means of largest area. Widths aren't calculated, and a narrow line may stand taller.", "Only a few kinds of bond are examined in naming a mode's motion, so it may also stretch others.", "Stability away from Γ wasn't calculated.", "The values leave out spin–orbit coupling."], "caution": "Some of these results are doubtful; see the notes after them.", "values": {"lines_allowed_by_symmetry": 21, "strongest_line_cm-1": 177, "strongest_line_percent_of_area": 31, "strongest_line_efficiency_1e-9_per_cm_per_sr": 22000, "total_efficiency_1e-9_per_cm_per_sr": 70000, "lines": [{"frequency_cm-1": 46, "symmetry": "A″", "area_percent_of_strongest": null, "kinetic_energy_and_motion": "Sn 61%, S 20%, Sr 19%"}, {"frequency_cm-1": 48, "symmetry": "A′", "area_percent_of_strongest": null, "kinetic_energy_and_motion": "Sn 47%, Sr 32%, S 21%"}, {"frequency_cm-1": 57, "symmetry": "A′", "area_percent_of_strongest": 4, "kinetic_energy_and_motion": "Sn 79%, S 16%"}, {"frequency_cm-1": 58, "symmetry": "A″", "area_percent_of_strongest": 4, "kinetic_energy_and_motion": "Sn 84%"}, {"frequency_cm-1": 70, "symmetry": "A″", "area_percent_of_strongest": 30, "kinetic_energy_and_motion": "Sn 49%, Sr 39%"}, {"frequency_cm-1": 73, "symmetry": "A′", "area_percent_of_strongest": 10, "kinetic_energy_and_motion": "Sn 66%, Sr 21%"}, {"frequency_cm-1": 82, "symmetry": "A′", "area_percent_of_strongest": 9, "kinetic_energy_and_motion": "Sn 73%, S 18%"}, {"frequency_cm-1": 95, "symmetry": "A′", "area_percent_of_strongest": 14, "kinetic_energy_and_motion": "Sn 78%"}, {"frequency_cm-1": 123, "symmetry": "A′", "area_percent_of_strongest": 2, "kinetic_energy_and_motion": "Sr 68%, Sn 28%"}, {"frequency_cm-1": 157, "symmetry": "A′", "area_percent_of_strongest": 33, "kinetic_energy_and_motion": "S 82%; stretches Sn–S"}, {"frequency_cm-1": 164, "symmetry": "A″", "area_percent_of_strongest": 14, "kinetic_energy_and_motion": "S 80%, Sn 19%; stretches Sn–S"}, {"frequency_cm-1": 177, "symmetry": "A″", "area_percent_of_strongest": 100, "kinetic_energy_and_motion": "S 83%, Sn 17%; stretches Sn–S"}, {"frequency_cm-1": 200, "symmetry": "A′", "area_percent_of_strongest": 7, "kinetic_energy_and_motion": "S 79%, Sn 16%; stretches Sn–S"}, {"frequency_cm-1": 201, "symmetry": "A″", "area_percent_of_strongest": 5, "kinetic_energy_and_motion": "S 90%; stretches Sn–S"}, {"frequency_cm-1": 204, "symmetry": "A″", "area_percent_of_strongest": 5, "kinetic_energy_and_motion": "S 84%"}, {"frequency_cm-1": 209, "symmetry": "A′", "area_percent_of_strongest": 14, "kinetic_energy_and_motion": "S 79%"}, {"frequency_cm-1": 216, "symmetry": "A′", "area_percent_of_strongest": 16, "kinetic_energy_and_motion": "S 81%, Sn 17%"}, {"frequency_cm-1": 219, "symmetry": "A′", "area_percent_of_strongest": 25, "kinetic_energy_and_motion": "S 84%, Sn 15%; stretches Sn–S"}, {"frequency_cm-1": 228, "symmetry": "A′", "area_percent_of_strongest": 8, "kinetic_energy_and_motion": "S 90%; stretches Sn–S"}, {"frequency_cm-1": 248, "symmetry": "A′", "area_percent_of_strongest": 19, "kinetic_energy_and_motion": "S 90%; stretches Sn–S"}, {"frequency_cm-1": 306, "symmetry": "A′", "area_percent_of_strongest": 1, "kinetic_energy_and_motion": "S 85%; stretches Sn–S"}], "optical_modes_by_where_symmetry_allows_them": {"Raman and infrared": "14A′ + 7A″"}, "mean_electronic_permittivity": 10.96}, "structure": {"cell": {"a": 4.332, "b": 4.044, "c": 11.374, "beta": 92.04}, "sites": [["Sr", "1a", 0, 0, 0], ["Sn", "1a", 0.2075, 0, 0.5103], ["Sn", "1b", 0.5227, 0.5, 0.7302], ["Sn", "1b", 0.7185, 0.5, 0.2417], ["S", "1a", 0.3308, 0, 0.2518], ["S", "1a", 0.9171, 0, 0.7372], ["S", "1b", 0.4901, 0.5, 0.956], ["S", "1b", 0.8238, 0.5, 0.4628]], "relaxed_in": "r²SCAN+rVV10", "starting_structure": "a calculated one from the Open Quantum Materials Database"}, "ground_state": {"method": "r²SCAN+rVV10", "program": "dft", "energy_above_hull_meV_per_atom": 32, "magnetic_order": "none"}, "notes_on_the_results": {"notes": ["Its lines under 50 cm⁻¹ aren't counted among the strongest, in the shares or in the efficiencies. They lie close to the laser's own line, and their areas go nearly as the inverse square of an unsure frequency. As calculated, and in percent of the strongest line above 50 cm⁻¹, those areas are 46 at 46 and 16 at 48 cm⁻¹.", "In the vibration at 177 cm⁻¹, with the largest move of an atom taken as 0.1 Å, the first-order changes of length include −0.10 to +0.10 Å for Sn–S (2.54 to 3.01 Å long, and changing most at 2.63).", "For the three strongest lines above 50 cm⁻¹, the sites with at least 15% of the kinetic energy are: S1 (46%) and S2 (29%) in the A″ line at 177 cm⁻¹; S1 (65%) in the A′ line at 157 cm⁻¹; Sr (39%) and Sn2 (35%) in the A″ line at 70 cm⁻¹. An element's sites are numbered in the structure's order.", "With a least direct gap of only 0.93 eV in r²SCAN+rVV10, the Raman strengths are rough, and in our test a gap of 1.2 eV gave ZnO the wrong strongest line. They grow fast as a gap narrows, so any error in the gap shows in them, and a laser of 2.33 eV that is near the real gap, or above it, gives other strengths, by resonance.", "Polar modes are given at their transverse frequencies, with only the Raman area that is scattered within about 15 cm⁻¹ of those. Their longitudinal and oblique waves scatter at other frequencies, up to 313 cm⁻¹, and are left out of the lines, the total and the shares.", "The remaining notes are on the crystal's structure and ground state.", "At its size, the gap in r²SCAN+rVV10 is typically 20 to 40% too narrow, by our tests, and can be under half the real one."]}, "run_times": {"this_property": ["r²SCAN+rVV10 finite-difference Γ-point phonons with their ground state (8 atoms, 120 k-points): 2.1 min on 16 vCPUs (AMD EPYC).", "r²SCAN DFPT permittivity and Born charges with their ground state (8 atoms, 120 k-points, 360-point k-mesh for the density and further k-points of its own for the field's response): 6 s on one H100 GPU.", "r²SCAN DFPT Raman tensors and χ⁽²⁾ with their ground state (8 atoms, 72 k-points, 780-point k-mesh for the density and further k-points of its own for the field's response): 14 min on 16 vCPUs (AMD EPYC).", "Together these used 4.4 vCPU-hours and 6 s of an H100."]}}